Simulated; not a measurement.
{"formula": "Ti6FeAs2", "space_group": "P-62m", "property": "electric field gradients and quadrupole couplings", "method": {"name": "r²SCAN", "program": "dft", "known_error": "In our tests on 74 crystals, none a known magnet or with a U, 83 quadrupole couplings lay typically 10% from the measured ones, but small ones can be far off, and in four salts with nearly degenerate d orbitals Fe's Mössbauer splittings were mostly 1.6 to 3 times too large."}, "notes": ["The gradients are for atoms at rest. Vzz is the tensor's principal value of largest size. A coupling is the size of eQVzz/h, for the isotope's tabulated quadrupole moment Q (Stone, IAEA, INDC(NDS)-0833, 2021). A site's number counts its element's sites in the structure's order.", "The remaining notes are on the crystal's structure and ground state.", "r²SCAN puts the magnetic metals Cr, Fe and Co too low in energy beside many of their compounds, so one that has been made can seem unstable, most of all where that element is among its competing phases.", "r²SCAN can give a metal moments that are too large, or that the real one lacks, and can choose the wrong order."], "caution": "Some of these results are doubtful; see the notes after them.", "values": {"sites": {"Ti1": {"Vzz_1e21_V_per_m2": -3.32, "asymmetry": 0.79, "isotope": "49Ti", "quadrupole_coupling_size_MHz": 19.9, "highest_NQR_line_MHz": 3.97}, "Ti2": {"Vzz_1e21_V_per_m2": -2.01, "asymmetry": 0.73, "isotope": "49Ti", "quadrupole_coupling_size_MHz": 12.0, "highest_NQR_line_MHz": 2.43}, "Fe": {"Vzz_1e21_V_per_m2": 9.06, "asymmetry": 0.01}, "As": {"Vzz_1e21_V_per_m2": 0.84, "asymmetry": 0.2, "Vzz_axis": "along c", "isotope": "75As", "quadrupole_coupling_size_MHz": 6.32, "highest_NQR_line_MHz": 3.18}}}, "structure": {"cell": {"a": 6.968, "c": 3.323}, "sites": [["Ti", "3f", 0.4088, 0, 0], ["Ti", "3g", 0.752, 0, 0.5], ["Fe", "1a", 0, 0, 0], ["As", "2d", "1/3", "2/3", 0.5]], "relaxed_in": "r²SCAN", "starting_structure": "a calculated one from the Open Quantum Materials Database"}, "ground_state": {"method": "r²SCAN", "program": "dft", "energy_above_hull_meV_per_atom": 44, "magnetic_order": "antiferromagnetic", "kind_of_order_is_decided_in_this_method": false}, "notes_on_the_results": {"notes": ["By Löwdin's projections, As's p orbital along the axis of Vzz holds 1.31 electrons, and the two across it 1.35 each on average. These counts move charge from anions to cations, so they compare only between sites with like neighbours, and to about 0.03 electron. In our tests an imbalance of under 0.2 electron followed the gradient poorly.", "At Ti1, Ti2 and Fe, a coarser mesh of k-points may change the gradient by up to a quarter, or by 0.04 × 10²¹ V/m² where it is small.", "The gradients are those of the magnetic state, whose order, uneven filling of the orbitals or slight distortion can give a site a gradient or an asymmetry that the structure's symmetry forbids. Where it makes a site's atoms differ, the largest is given. Vzz runs from −3.32 to −3.16 at Ti1. An NQR line leaves out the hyperfine field of that order, which would split it.", "The remaining notes are on the crystal's structure and ground state.", "The magnetic order is undecided, since the lowest states are too close to rank with confidence."]}, "run_times": {"this_property": ["r²SCAN single point with electric field gradients, 2 runs (18 atoms, spin-polarised): 83 s (300 k-points) and 2.8 min (720 k-points) on 16 vCPUs (AMD EPYC).", "r²SCAN single point (18 atoms, 512 k-points, spin-polarised): 2.2 min on 16 vCPUs (AMD EPYC).", "Together these used 1.7 vCPU-hours."]}}